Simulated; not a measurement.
{"material": "amorphous SiO₂/largely crystalline HfO₂ with an oxide layer of 50% Mg and 50% Th", "family": "dipole layers between amorphous silica and largely crystalline hafnia", "design": {"dopant": "Th", "codopant": "Mg", "share": 50}, "added_cations_1e14_per_cm2": {"Mg": 3.63, "Th": 3.63}, "method": "Learned potentials made this structure. NEP89 quenched the two films, and PET-MAD relaxed them, and then, with every mass set to 25 u, melted the middle of the stack at 5000 K, held it at 3200 K for 4.5 ps, cooled it to 1400 K in 9 ps and then to 100 K, and relaxed it. r²SCAN at 500 eV (PAW, Γ point, dipole correction) then relaxed it for up to 12 steps, towards 0.12 eV/Å. Atoms tagged 0 stayed where the potentials put them, and those tagged 2 moved as one body. The undoped stacks' and crystalline oxides' values were calculated beforehand in the DFT code, with the same PAW files. A threshold shift is the vacuum step of a blank, which is the same stack with a layer of HfO₂, less this stack's.", "check_against_measurements": "This method missed its check: for six elements, differences between mean shifts were 0.32 V off, where 0.25 was allowed and predicting no change gives 0.44. That supports a large change's direction, and not its size. The other quantities are unchecked. No measured shift was compared for Th.", "limits": "There is no silicon channel, gate metal or fixed charge, and the layer was put at the interface by hand. The potentials have no explicit long-range electrostatics. PET-MAD's energies favour large dipoles more than r²SCAN's do, so it probably exaggerates differences between layers. The slab's free faces can set its gap. The melt's height is fixed by an assumed volume for each oxide, which the added thickness mostly repeats.", "note": "This is one small glass. Its step scatters from glass to glass by 0.6 to 1.2 V, depending on the layer, so only the mean of many is a prediction. A state's shares are as the DFT code divides it among the atoms, and another division would give other shares.", "zero_of_the_shifts": "The blank only adds HfO₂ to HfO₂, which should shift nothing, yet its vacuum step lies 0.26 ± 0.05 V from that of the stack with no layer, for an unknown cause. So the zero of these shifts is unsure by about that much, and those from the blank were mostly more negative than the measured ones.", "threshold_shift_of_all_cells_V": {"mean": -0.279, "standard_error": 0.066, "cells": 128, "mean_from_the_stack_with_no_layer": -0.014}, "r2SCAN": {"vacuum_step_hafnia_less_silica_eV": -0.799, "slab_gap_eV": 4.509, "highest_filled_state_shares": {"Si": 0.0, "O": 0.95, "Hf": 0.03, "Mg": 0.01, "Th": 0.01}, "lowest_empty_state_shares": {"Si": 0.0, "O": 0.39, "Hf": 0.6, "Mg": 0.0, "Th": 0.0}, "threshold_shift_V": -1.066, "largest_force_left_eV_per_angstrom": 0.095, "dopants": {"Mg": {"effective_coordination_number": 4.33, "oxygen_bond_angstrom": 2.017, "share_of_its_oxygens_on_Si": 0.85, "share_of_its_oxygens_on_Hf": 0.15}, "Th": {"effective_coordination_number": 6.15, "oxygen_bond_angstrom": 2.366, "share_of_its_oxygens_on_Si": 0.48, "share_of_its_oxygens_on_Hf": 0.61}}, "Si_O_Si_bridges": 40, "oxygens_on_one_Si": 16, "O_O_bonds": 0}, "structure_from_the_learned_potentials": {"cell_angstrom": [10.5, 10.5, 29.0], "elements": "Si O O O O Si O Si O O O O O O O O Si O O O O Si Si O Si Si Si Si O O O O O O O O O Si O O O Si Si O O O Si O Si Si Si Si O O Si O O O O O O O Si Si O O Si Si O Si O O O O O O O Hf O O O O O O Hf Hf Hf Hf Hf Hf Hf O O Hf Hf Hf Hf Hf Hf Hf Hf Hf Hf O O O O O Hf O O O Hf O O Hf O O O O O O O O O O O O O Hf O O Hf O O O O O Hf O O O O O O O O Mg O Th Mg O O O Th O Mg O Mg O Th O O Th", "tags": "00000110011001011111111110001000100000011011111001110100100101001111111022111212111212111222212111111221221221112122111222122212221122221112211211111111111111111111", "positions_angstrom": [[9.438, 1.567, 7.418], [3.667, 6.087, 7.578], [10.252, 8.343, 5.798], [7.912, 2.169, 7.571], [0.241, 3.894, 8.699], [2.283, 5.582, 11.258], [4.011, 3.477, 17.879], [0.986, 3.529, 7.326], [6.335, 0.138, 7.333], [6.691, 5.626, 11.678], [6.49, 0.666, 11.804], [3.45, 8.221, 9.101], [4.907, 9.695, 5.441], [2.151, 8.17, 15.434], [9.073, 8.654, 8.297], [1.856, 5.398, 16.203], [4.124, 3.772, 12.146], [8.071, 2.49, 10.967], [1.342, 5.849, 9.969], [2.615, 9.147, 13.16], [3.559, 4.635, 10.872], [6.282, 7.014, 10.932], [9.068, 3.381, 11.873], [1.398, 4.588, 12.224], [10.423, 5.133, 9.646], [6.342, 1.71, 7.688], [2.511, 9.424, 8.511], [1.383, 8.343, 6.001], [8.424, 6.731, 13.339], [2.467, 2.821, 7.448], [5.47, 8.047, 7.381], [5.261, 2.635, 6.872], [8.215, 4.074, 13.032], [9.355, 0.16, 6.638], [1.267, 4.969, 6.652], [10.402, 2.577, 6.562], [9.43, 6.233, 9.038], [3.481, 10.419, 5.853], [10.253, 1.352, 8.812], [1.794, 10.219, 9.708], [5.44, 6.645, 9.589], [2.72, 5.62, 6.331], [5.356, 10.132, 15.726], [9.67, 4.528, 10.934], [6.056, 1.844, 9.33], [5.495, 7.823, 12.098], [1.388, 8.987, 14.229], [7.583, 8.795, 6.052], [6.082, 9.27, 6.517], [6.491, 2.004, 10.897], [7.179, 0.382, 13.279], [9.114, 7.714, 9.602], [2.229, 6.995, 5.567], [0.089, 0.183, 11.462], [9.071, 9.065, 6.709], [2.196, 9.582, 5.282], [1.406, 2.265, 10.573], [1.453, 8.596, 7.607], [3.56, 4.339, 5.665], [7.69, 7.768, 10.473], [3.37, 10.364, 7.493], [10.189, 8.091, 10.721], [4.518, 7.212, 8.39], [3.714, 2.834, 6.351], [10.392, 2.605, 12.626], [4.494, 6.196, 16.051], [1.443, 2.972, 12.033], [7.415, 5.508, 13.14], [2.95, 2.645, 12.611], [0.642, 0.875, 10.132], [5.472, 3.022, 11.681], [3.457, 1.497, 5.422], [0.288, 9.797, 21.691], [3.792, 2.023, 21.899], [2.011, 2.622, 15.709], [3.531, 0.885, 18.402], [5.639, 2.738, 16.05], [7.291, 0.551, 23.28], [5.299, 8.489, 15.733], [7.287, 9.796, 21.693], [0.517, 6.607, 18.839], [2.039, 3.901, 20.07], [6.108, 0.243, 17.024], [5.539, 6.957, 23.711], [7.277, 4.492, 19.364], [3.79, 0.549, 23.278], [9.392, 2.077, 18.405], [7.191, 9.554, 19.468], [5.087, 7.252, 17.663], [2.039, 8.388, 22.176], [9.04, 3.141, 22.195], [9.038, 4.515, 23.665], [2.041, 1.701, 23.715], [0.543, 3.882, 16.163], [5.54, 8.387, 22.175], [1.734, 7.218, 17.312], [0.205, 9.749, 19.501], [5.409, 1.898, 18.124], [8.892, 6.936, 18.101], [3.876, 4.628, 19.502], [3.893, 9.781, 19.566], [7.288, 5.807, 23.29], [3.789, 5.808, 23.289], [8.815, 5.78, 19.805], [9.038, 6.956, 23.711], [5.538, 9.762, 23.642], [0.146, 3.805, 18.078], [2.037, 4.515, 23.664], [5.54, 3.139, 22.196], [7.145, 8.069, 18.01], [5.687, 5.739, 19.019], [8.383, 9.837, 13.107], [0.289, 5.807, 23.288], [7.913, 5.282, 17.482], [3.787, 4.547, 21.71], [0.29, 0.551, 23.279], [5.986, 10.414, 14.251], [9.061, 8.493, 19.931], [2.634, 6.962, 11.962], [0.288, 4.549, 21.709], [5.539, 4.516, 23.664], [7.29, 4.549, 21.709], [2.038, 9.01, 20.104], [0.29, 2.026, 21.9], [9.042, 9.76, 23.643], [2.038, 6.957, 23.709], [0.66, 1.06, 18.724], [3.789, 7.271, 21.894], [0.288, 7.27, 21.892], [9.04, 8.386, 22.176], [0.257, 8.072, 13.502], [9.668, 4.687, 15.058], [2.041, 3.14, 22.195], [9.04, 1.699, 23.717], [7.289, 7.27, 21.893], [7.291, 2.025, 21.901], [5.536, 3.31, 19.986], [3.843, 0.222, 15.654], [0.22, 4.862, 19.733], [5.542, 1.7, 23.718], [2.04, 9.762, 23.644], [0.853, 9.12, 17.724], [9.117, 3.28, 20.059], [3.784, 9.796, 21.691], [7.375, 2.762, 18.104], [9.607, 2.235, 16.392], [5.434, 8.468, 19.994], [1.42, 8.607, 11.545], [3.241, 6.235, 18.455], [1.982, 0.472, 16.714], [9.871, 6.624, 14.669], [6.566, 5.204, 14.473], [0.75, 10.416, 14.67], [3.615, 8.637, 17.878], [4.187, 7.498, 13.851], [10.116, 7.102, 16.53], [9.059, 8.257, 12.348], [4.163, 4.828, 13.396], [9.887, 0.647, 13.317], [7.995, 1.645, 13.933], [7.729, 3.425, 15.518], [5.748, 0.487, 19.607], [8.729, 0.302, 19.028], [3.912, 4.088, 15.629]]}, "structure_after_r2SCAN": {"cell_angstrom": [10.5, 10.5, 29.0], "elements": "Si O O O O Si O Si O O O O O O O O Si O O O O Si Si O Si Si Si Si O O O O O O O O O Si O O O Si Si O O O Si O Si Si Si Si O O Si O O O O O O O Si Si O O Si Si O Si O O O O O O O Hf O O O O O O Hf Hf Hf Hf Hf Hf Hf O O Hf Hf Hf Hf Hf Hf Hf Hf Hf Hf O O O O O Hf O O O Hf O O Hf O O O O O O O O O O O O O Hf O O Hf O O O O O Hf O O O O O O O O Mg O Th Mg O O O Th O Mg O Mg O Th O O Th", "tags": "00000110011001011111111110001000100000011011111001110100100101001111111022111212111212111222212111111221221221112122111222122212221122221112211211111111111111111111", "positions_angstrom": [[9.438, 1.567, 7.418], [3.667, 6.087, 7.578], [10.252, 8.343, 5.798], [7.912, 2.169, 7.571], [0.241, 3.894, 8.699], [2.307, 5.604, 11.199], [3.927, 3.589, 17.704], [0.986, 3.529, 7.326], [6.335, 0.138, 7.333], [6.633, 5.678, 11.638], [6.504, 0.661, 11.689], [3.45, 8.221, 9.101], [4.907, 9.695, 5.441], [2.155, 8.3, 15.276], [9.073, 8.654, 8.297], [1.792, 5.534, 15.982], [4.136, 3.799, 12.052], [8.083, 2.525, 10.902], [1.355, 5.871, 9.919], [2.58, 9.267, 12.995], [3.558, 4.638, 10.77], [6.277, 7.073, 10.893], [9.064, 3.409, 11.834], [1.422, 4.615, 12.172], [10.435, 5.147, 9.632], [6.342, 1.71, 7.688], [2.511, 9.424, 8.511], [1.383, 8.343, 6.001], [8.408, 6.796, 13.225], [2.467, 2.821, 7.448], [5.47, 8.047, 7.381], [5.261, 2.635, 6.872], [8.168, 4.125, 12.944], [9.355, 0.16, 6.638], [1.267, 4.969, 6.652], [10.402, 2.577, 6.562], [9.43, 6.233, 9.038], [3.481, 10.419, 5.853], [10.253, 1.352, 8.812], [1.778, 10.211, 9.704], [5.446, 6.645, 9.566], [2.72, 5.62, 6.331], [5.329, 10.265, 15.617], [9.688, 4.561, 10.924], [6.035, 1.863, 9.302], [5.509, 7.954, 11.999], [1.373, 9.097, 14.08], [7.583, 8.795, 6.052], [6.082, 9.27, 6.517], [6.508, 2.034, 10.846], [7.162, 0.431, 13.183], [9.115, 7.71, 9.585], [2.229, 6.995, 5.567], [0.018, 0.197, 11.43], [9.071, 9.065, 6.709], [2.196, 9.582, 5.282], [1.41, 2.253, 10.559], [1.453, 8.596, 7.607], [3.56, 4.339, 5.665], [7.691, 7.798, 10.43], [3.37, 10.364, 7.493], [10.197, 8.102, 10.678], [4.518, 7.212, 8.39], [3.714, 2.834, 6.351], [10.394, 2.653, 12.596], [4.413, 6.359, 15.852], [1.453, 2.995, 11.998], [7.397, 5.572, 13.071], [2.971, 2.678, 12.549], [0.624, 0.876, 10.128], [5.493, 3.044, 11.634], [3.457, 1.497, 5.422], [0.23, 9.922, 21.468], [3.734, 2.149, 21.676], [1.991, 2.762, 15.506], [3.487, 1.009, 18.223], [5.584, 2.836, 15.906], [7.233, 0.676, 23.057], [5.309, 8.625, 15.616], [7.229, 9.922, 21.47], [0.468, 6.756, 18.651], [1.98, 4.028, 19.853], [6.108, 0.348, 16.911], [5.481, 7.083, 23.488], [7.239, 4.616, 19.154], [3.732, 0.675, 23.056], [9.368, 2.193, 18.229], [7.136, 9.695, 19.228], [5.052, 7.382, 17.479], [1.981, 8.514, 21.953], [8.982, 3.267, 21.972], [8.98, 4.641, 23.442], [1.983, 1.826, 23.492], [0.508, 4.001, 15.97], [5.482, 8.513, 21.952], [1.696, 7.35, 17.136], [0.148, 9.863, 19.29], [5.345, 2.032, 17.979], [8.831, 7.06, 17.897], [3.82, 4.761, 19.303], [3.84, 9.893, 19.36], [7.231, 5.933, 23.067], [3.731, 5.933, 23.067], [8.764, 5.909, 19.601], [8.981, 7.082, 23.488], [5.48, 9.887, 23.42], [0.083, 3.953, 17.872], [1.979, 4.641, 23.441], [5.482, 3.265, 21.973], [7.096, 8.187, 17.802], [5.636, 5.845, 18.808], [8.347, 9.862, 13.094], [0.231, 5.932, 23.066], [7.86, 5.402, 17.289], [3.729, 4.673, 21.488], [0.232, 0.676, 23.056], [5.935, 10.556, 14.138], [8.993, 8.613, 19.708], [2.648, 6.987, 11.899], [0.23, 4.674, 21.486], [5.481, 4.641, 23.441], [7.232, 4.675, 21.486], [1.984, 9.113, 19.889], [0.232, 2.151, 21.677], [8.984, 9.886, 23.421], [1.98, 7.082, 23.486], [0.627, 1.182, 18.556], [3.732, 7.397, 21.671], [0.23, 7.396, 21.669], [8.982, 8.512, 21.953], [0.26, 8.146, 13.38], [9.607, 4.79, 14.912], [1.983, 3.265, 21.973], [8.982, 1.825, 23.494], [7.231, 7.396, 21.67], [7.233, 2.151, 21.678], [5.489, 3.424, 19.772], [3.824, 0.348, 15.531], [0.174, 5.007, 19.52], [5.484, 1.826, 23.495], [1.982, 9.888, 23.421], [0.817, 9.271, 17.516], [9.076, 3.409, 19.855], [3.727, 9.921, 21.468], [7.354, 2.876, 17.903], [9.611, 2.324, 16.217], [5.385, 8.582, 19.765], [1.425, 8.617, 11.451], [3.182, 6.35, 18.262], [1.927, 0.628, 16.546], [9.866, 6.708, 14.527], [6.558, 5.278, 14.409], [0.725, 10.509, 14.542], [3.569, 8.754, 17.686], [4.169, 7.658, 13.753], [10.078, 7.251, 16.353], [9.048, 8.339, 12.268], [4.177, 4.883, 13.263], [9.832, 0.711, 13.27], [7.982, 1.713, 13.783], [7.695, 3.488, 15.404], [5.69, 0.611, 19.442], [8.694, 0.418, 18.815], [3.872, 4.207, 15.487]]}, "run_times": ["melt and quench of 2 cells with the learned potential PET-MAD, 64 runs (164 atoms): 2,047 to 6,307 s each on 4 vCPUs (AMD EPYC, Intel Xeon).", "r²SCAN relaxation, 128 runs (164 atoms): 174 to 1,179 s each on 16 vCPUs (AMD EPYC, Intel Xeon).", "HSE06 single point, 4 runs (164 atoms): 700 to 747 s each on 16 vCPUs (AMD EPYC)."]}